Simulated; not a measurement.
{"formula": "PN2H", "space_group": "P2_12_12_1", "property": "orbital make-up of the electronic states", "method": {"name": "r²SCAN, with Löwdin's projections of the states", "program": "our DFT code", "known_error": "In our tests on 61 crystals, our DFT code and VASP agreed within 0.05 eV on a centre and 1 point on a share nine times in ten, but another choice of orbitals often changes a share by 10 to 60% of itself, and typically moves a centre by 0.1 eV, or by 0.3 for an early metal's d and 0.7 for a metal's p."}, "notes": ["Our DFT code projects the states on free atoms' orbitals, made orthogonal by Löwdin's method, and our own script averages over energy, so counts and shares are approximate.", "A shell's centre is the mean energy of the middle 80% of its filled states, over all its element's atoms, and its marks are the means around their 10% and 90% points. Its count includes its share of the bonds, so a formally empty shell has one too.", "What a shell has below the lowest energy that is counted, as in the 2s bands of N, O and F, is left out, so its count can be short.", "Energies are from the valence-band top, and states are counted down to −12 eV. A shell may have gaps between its marks, so its centre is a mean and needn't be a level. Weight in a distant band can pull a mark far out, and the centre too.", "The shares of the highest filled and the lowest empty state are means over any states that are degenerate with them. Those within 0.3 eV can differ, since a flatter band nearby can outweigh that state.", "The remaining notes are on the crystal's structure and ground state.", "The gap in r²SCAN is typically 20 to 30% too narrow, by our tests."], "caution": "Some of these results are doubtful; see the notes after them.", "values": {"filled_shells": {"P 3p": {"electrons_per_atom": 1.5, "centre_eV": -6.84, "lower_mark_eV": -9.8, "upper_mark_eV": -2.6}, "N 2p": {"electrons_per_atom": 4.4, "centre_eV": -3.91, "lower_mark_eV": -8.9, "upper_mark_eV": -0.7}, "H 1s": {"electrons_per_atom": 0.4, "centre_eV": -7.29, "lower_mark_eV": -9.9, "upper_mark_eV": -4.3}}, "shares_within_0.3_eV_of_the_valence_band_top_percent": {"N 2p": 95, "P 3p": 2, "the rest": 3}, "shares_within_0.3_eV_of_the_conduction_band_bottom_percent": {"P 3p": 45, "H 1s": 10, "N 2p": 7, "the rest": 38}, "shares_of_the_highest_filled_state_percent": {"N 2p": 96, "P 3p": 1, "the rest": 2}, "shares_of_the_lowest_empty_state_percent": {"P 3p": 44, "N 2p": 9, "H 1s": 4, "the rest": 43}}, "structure": {"cell": {"a": 4.682, "b": 4.697, "c": 7.045}, "sites": [["P", "4a", 0.0191, 0.2395, 0.3849], ["N", "4a", 0.1473, 0.4827, 0.2359], ["N", "4a", 0.2134, 0.8986, 0.9894], ["H", "4a", 0.1467, 0.5492, 0.6944]], "relaxed_in": "r²SCAN", "starting_structure": "a calculated one from the Materials Project"}, "ground_state": {"method": "r²SCAN", "program": "our DFT code", "energy_above_hull_meV_per_atom": 0, "magnetic_order": "none"}, "notes_on_the_results": {"notes": ["The rest of the states lies in shells that aren't named, such as most elements' outer s, or in no orbital, as between the atoms. At the lowest empty state it is so large that the named shells are a poor description."]}, "run_times": {"this_property": ["Our DFT code, r²SCAN single point with density of states (16 atoms, 144 k-points, 1,152-point k-mesh for the density of states): 48 s on 16 vCPUs (Intel Xeon)."]}}